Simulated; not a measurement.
{"fragment": "HI", "formula": "HI", "covered_by": "O*, 12 in the cell, or 10.7 a nm²", "face": "Mo(110)", "about": "Part of a network of reactions for the thermal atomic layer deposition of Mo on itself. The slab was cut from the crystal at rev-vdW-DF2's lattice (a = 3.149 Å), and is 6.7 Å thick, with its lowest 50% of atoms held. In rev-vdW-DF2's tests of this slab with Cl, CO and an adatom, a finer k-mesh than the energies' moved an energy of adsorption by up to 0.03 eV (1.5%), a wider cell (where the site was the same) by 0.02 eV (0.8%), and more held layers by 0.02 eV (0.9%), where the percentages are of those energies' mean size. ", "method": "Plane-wave PAW DFT in our DFT code. rev-vdW-DF2 made the structures and vibrations, from starts that learned potentials proposed, and r²SCAN+rVV10, optB88-vdW and RPBE are single points on those structures. optB88-vdW is close kin to rev-vdW-DF2, so their agreement shows little. RPBE has no dispersion, so it binds large fragments too weakly, to the slab and to each other. A star marks what is adsorbed. Energies are electronic, with no zero-point energy unless they say so. PET-MAD ran with D3 dispersion. The slab is Mo64, with its lowest 32 atoms held, in a cell of 1.12 nm² by 22.5 Å, with a dipole correction. Its k-mesh is 2×2 shifted for structures and 3×3 for energies, which are extrapolated from a Gaussian smearing of 0.2 eV. Each energy had a search for lower electronic states. rev-vdW-DF2's also tested for a magnet, and the other methods have spin only where it found one. In a bond or a structure the slab's atoms are marked (s) and the layer's (l), and z is from the slab's highest atom under the layer alone. Atoms count as bonded within 1.22 times the sum of their covalent radii plus 0.1 Å, and hollows of different stacking aren't told apart. Wavenumbers are with the slab held still, so by the reduced mass the stretch of a bond to one of its atoms is too low, by up to about half where that atom is much the lighter. The layer is held still too, so the stretch of a heavy atom's bond to one of its light atoms can be several times too low. The layer's copies are spectators, and whatever the equation names is added to them. Every structure has that same count, which stay whole on the slab but are arranged anew, and its energy is taken against the layer alone, as its own search arranged it, which needn't be the lowest way. What is added can squeeze the spectators into the rest of a small cell, which can cost more than on a wide face at this coverage. Only a metal atom that is added, bare or in a complex, may bond to spectators, and not if one of its ligands is their like. Any other bond to one counts as another species, and so as another step. Whether such a layer would form, or last at a process's temperature, isn't tested here.", "the_layer_alone_in_rev-vdW-DF2": {"copies_by_their_bonds": {"O to 3 Mo": 11, "O to 4 Mo": 1}}, "known_errors": ["Against 9 binding energies of H, O and small molecules on Ru, Rh and Ir, derived from measurements, the mean absolute error was 0.33 eV (29% of the mean size) in rev-vdW-DF2, 0.49 (43%) in r²SCAN+rVV10, 0.33 (29%) in optB88-vdW and 0.29 (25%) in RPBE. In rev-vdW-DF2, all of them were too strong. RPBE's error is mostly that of NH₃ and two alkanes, which it binds too weakly or not at all. In rev-vdW-DF2, 7 differences between them of over 0.2 eV (0.61 on average) were 25% off, and 100% had the right sign. So rev-vdW-DF2 missed our pass mark (0.2 eV and 25%, with differences under 50% off and 85% right in sign). Trends between faces are barely tested. No measured case had a halogen, a precursor or a large ligand, or was on Mo or a compound.", "That check is of clean faces. Among spectators only two values were checked, water's binding among O on Ru and CO's barrier to burning among O on Rh (with 0.44 of a layer, against the measured 0.5), and the mean absolute error was 0.18 eV (20% of the mean size) in rev-vdW-DF2, 0.33 (37%) in r²SCAN+rVV10, 0.18 (21%) in optB88-vdW and 0.27 (30%) in RPBE. These are too few for a pass.", "A lower arrangement may exist. A fragment that is no step's reactant has seldom had such a start.", "Of 161 random states and tops on covered faces, a search twice as long from another seed found one lower by over 0.1 eV for 29 (18%), by 1.12 eV at most, and only a higher one for 25. It found one for 1 of the 2 that had none.", "In 14 random cases with no spin in the narrower cells, VASP's r²SCAN+rVV10 gave the saddles' heights over their two ends within 0.008 eV of this program's on average (1.0% of their mean size), and 0.04 eV at worst."], "search": "The learned potential PET-MAD relaxed 56 starts, and then 32 changes to the lowest. Some were set aside, as it broke up (13 starts); it bonded to a spectator (11 starts). Another learned potential relaxed the lowest again. DFT relaxed 5 of the proposed structures.", "reaction": "HI(g) → HI*", "its_energy_eV": {"covered": {"rev-vdW-DF2": -0.85, "r²SCAN+rVV10": -0.91, "optB88-vdW": -0.86, "RPBE": -0.23, "range": "0.68 eV, 95% of their mean size (0.06 eV without RPBE)", "signs": "agree"}, "clean": {"rev-vdW-DF2": -0.91, "r²SCAN+rVV10": -1.01, "optB88-vdW": -0.89, "RPBE": -0.32}}, "rise_from_the_clean_face_eV": {"rev-vdW-DF2": 0.07, "r²SCAN+rVV10": 0.09, "optB88-vdW": 0.03, "RPBE": 0.08, "range": "0.06 eV, of values near zero (0.06 eV without RPBE)", "signs": "too near zero to tell"}, "in_rev-vdW-DF2": {"bonded": "I to 1 Mo", "bonded_on_the_clean_face": "I to 2 Mo", "bonds_to_the_slab_Å": {"I1–Mo(s)": [2.86]}, "own_bonds_Å": {"I1–H2": 1.66}, "bader_charge_e": 0.16, "bader_charges_e": {"I1": 0.15, "H2": 0.01}, "work_function_eV": {"the_layer_alone": 5.94, "with_it": 5.35}, "wavenumbers_cm-1": "28 33 88 238 456 2006", "to_the_nearest_spectators_Å": ["I1–O(l) 3.51", "I1–O(l) 3.61", "I1–O(l) 3.77"], "structure_Å": "I1 0.00 0.00 2.67; H2 1.29 1.02 2.86; Mo(s) -0.37 0.21 -0.16; O(l) -2.59 1.75 1.07; O(l) 2.64 1.89 1.08; O(l) -1.07 -3.22 1.04"}, "doubts": ["Some of these results are doubtful; see the notes after them."], "notes_on_the_results": {"doubts": ["In rev-vdW-DF2 1 of 5 starts of HI* on the clean face didn't stay as they were. The lowest of those became H* + I*, 2.49 eV below the given state, which may be short-lived."]}, "run_times": ["a search for a fragment's layers with the learned potential PET-MAD (89 atoms): 1,288 s on 16 vCPUs (AMD EPYC).", "anneals by molecular dynamics, and relaxations with a learned potential, and not DFT (76 atoms): 125 s on one shared H100.", "relaxations with a learned potential, and not DFT, 2 runs (76 to 78 atoms): 2 s each on one shared H100.", "rev-vdW-DF2 relaxation of a slab in our DFT code, 10 runs (76 to 78 atoms): 40 to 184 s each on 16 vCPUs (AMD EPYC, Intel Xeon).", "rev-vdW-DF2 single point on a slab in our DFT code, with a search for lower electronic states, 4 runs (76 to 78 atoms): 17 to 790 s each on 16 vCPUs (AMD EPYC, Intel Xeon).", "a search for a fragment's poses with the learned potential PET-MAD (66 atoms): 102 s on 16 vCPUs (AMD EPYC).", "a search for a fragment's poses among spectators with the learned potential PET-MAD (78 atoms): 318 s on 16 vCPUs (Intel Xeon).", "r²SCAN+rVV10 single point on a slab in our DFT code, with a search for lower electronic states, 2 runs (76 to 78 atoms): 117 to 178 s each on 16 vCPUs (AMD EPYC).", "optB88-vdW single point on a slab in our DFT code, with a search for lower electronic states, 2 runs (76 to 78 atoms): 35 to 53 s each on 16 vCPUs (AMD EPYC, Intel Xeon).", "RPBE single point on a slab in our DFT code, with a search for lower electronic states, 2 runs (76 to 78 atoms): 31 to 49 s each on 16 vCPUs (AMD EPYC).", "rev-vdW-DF2 force constants of an adsorbate by finite differences in our DFT code (78 atoms): 147 s on 16 vCPUs (AMD EPYC)."]}